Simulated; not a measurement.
{"material": "amorphous B₀.₇Mg₀.₃O₁.₃₅ on GaN", "family": "amorphous insulators on GaN and silicon carbide", "design": {"channel": "GaN", "host": "B", "guest": "Mg", "share": 0.3, "nitrogen": 0}, "what": "one cell of amorphous B₀.₇Mg₀.₃O₁.₃₅", "formula": "Mg17B40O77", "method": "Quenched from the melt with the learned potential PET-MAD, which also gave the vibrations, and relaxed with its cell in r²SCAN (our DFT code). The gap with vibrations is from one snapshot, so its difference from the gap at rest is noisy. A gap is at Γ. It passes over one filled level for every 20 anions, and up to as many empty ones that are spread over fewer than ten atoms. The optical permittivity is from r²SCAN in VASP.", "check_against_measurements": {"summary": "Barriers for holes were compared with 18 photoemission values from three groups, mostly of simple oxides on GaN. A change of insulator within one group's values was 0.63 eV off, against 1.03 eV for predicting no change, but among the metal oxides alone it was hardly better than predicting no change. Barriers for electrons failed the same check (1.6 eV off, no better than no change), and oxynitrides, the interface's own dipole and the other properties are unchecked.", "properties": {"barrier for holes": {"bar": "missed, with an error in a change of 0.63 eV, where 0.5 was allowed and predicting no change gives 1.03", "least_change_taken_as_resolved": "0.65 eV"}}, "failed": {"barrier for electrons": "an error in a change of 1.63 eV, against a bar of 0.50 and 1.60 for predicting no change"}}, "known_limit": "Against 12 measured cases on GaN and SiC, ten of this method's conduction edges were within about 0.8 eV, as often high as low. MgO's was about 3 eV too low, and that of an oxide of Al and Ti 1.5 eV too high. So a change in the barrier for electrons between insulators was no better than predicting none.", "caveats": ["By our own rule, a cell is partly crystallised if its cations' strongest Bragg peak is over half a perfect crystal's. Glassy ones have 0.15 to 0.4 of it, and some lie between.", "The hybrid's gaps of these glasses can miss those of real films by about 2 eV either way. Silica's is 9.9 eV against a measured 8.9 (Afanas'ev and Stesmans, 2000), and MgO's barriers on GaN are 2.3 eV for holes and 0.1 for electrons, against a measured 1.2 and 2.8 (Supardan and colleagues, 2019)."], "quench_ps": 14.7, "partly_crystallised": false, "density_g_cm3": 2.063, "optical_permittivity_zz": 2.202, "gap_ev": {"r2scan": 5.085, "hse06": 6.203, "dielectric_dependent_pbe0": 8.988, "dielectric_dependent_pbe0_with_vibrations": 8.864}, "cations": {"B": {"anions_around": 3.0, "median_bond_angstrom": 1.378}, "Mg": {"anions_around": 5.118, "median_bond_angstrom": 2.029}}, "largest_force_left_ev_angstrom": 0.174, "structure_from_learned_potential": {"lattice_angstrom": [[12.219, 0.0, 0.0], [0.0, 12.219, 0.0], [0.0, 0.0, 12.219]], "sites_fractional": [["B", 0.2183, 0.7761, 0.4537], ["O", 0.1235, 0.3373, 0.7475], ["O", 0.3642, 0.104, 0.0888], ["B", 0.1296, 0.4372, 0.7019], ["O", 0.9532, 0.1215, 0.5679], ["O", 0.3665, 0.4466, 0.5861], ["O", 0.0744, 0.7679, 0.8083], ["O", 0.0855, 0.8262, 0.063], ["B", 0.0134, 0.4955, 0.1771], ["B", 0.763, 0.8143, 0.0057], ["O", 0.2057, 0.6939, 0.5346], ["O", 0.3905, 0.5735, 0.7263], ["O", 0.528, 0.1314, 0.7517], ["O", 0.8134, 0.5321, 0.5313], ["B", 0.1103, 0.9948, 0.6591], ["O", 0.9531, 0.5391, 0.9404], ["O", 0.3781, 0.0455, 0.6584], ["B", 0.775, 0.3246, 0.8855], ["Mg", 0.9629, 0.5282, 0.5997], ["O", 0.8679, 0.3193, 0.9413], ["O", 0.5955, 0.5595, 0.9279], ["O", 0.7677, 0.0716, 0.7216], ["B", 0.8476, 0.7588, 0.8225], ["B", 0.7765, 0.5244, 0.4145], ["Mg", 0.4137, 0.4804, 0.1575], ["B", 0.4169, 0.8056, 0.3894], ["B", 0.9197, 0.5555, 0.8318], ["B", 0.2976, 0.6039, 0.0233], ["O", 0.703, 0.4101, 0.8795], ["O", 0.878, 0.2164, 0.1749], ["B", 0.52, 0.6826, 0.2641], ["O", 0.4721, 0.3465, 0.1129], ["B", 0.0852, 0.7176, 0.5095], ["O", 0.708, 0.6194, 0.4214], ["Mg", 0.6487, 0.8834, 0.3697], ["O", 0.2982, 0.304, 0.482], ["B", 0.805, 0.1668, 0.7574], ["O", 0.5448, 0.084, 0.5639], ["O", 0.9999, 0.6724, 0.5497], ["B", 0.3349, 0.3345, 0.5846], ["Mg", 0.9632, 0.2964, 0.074], ["O", 0.0919, 0.5728, 0.2006], ["B", 0.8795, 0.536, 0.0258], ["B", 0.7068, 0.8124, 0.5941], ["Mg", 0.4811, 0.0483, 0.4123], ["Mg", 0.2652, 0.2868, 0.8115], ["Mg", 0.8338, 0.3062, 0.3103], ["O", 0.2228, 0.2045, 0.3389], ["O", 0.9377, 0.4776, 0.7573], ["O", 0.0672, 0.083, 0.7178], ["O", 0.4086, 0.0736, 0.2676], ["B", 0.2015, 0.5545, 0.1842], ["B", 0.1674, 0.2255, 0.0187], ["O", 0.3223, 0.1086, 0.481], ["O", 0.5148, 0.4253, 0.719], ["O", 0.5561, 0.08, 0.1393], ["O", 0.8273, 0.8943, 0.0483], ["Mg", 0.5714, 0.2947, 0.7869], ["O", 0.0296, 0.3878, 0.1929], ["O", 0.7692, 0.5433, 0.0094], ["O", 0.9159, 0.5291, 0.1301], ["B", 0.3888, 0.8249, 0.9766], ["Mg", 0.4535, 0.487, 0.8712], ["O", 0.8696, 0.0218, 0.1923], ["O", 0.4792, 0.8006, 0.0174], ["O", 0.8636, 0.6511, 0.8094], ["O", 0.1735, 0.966, 0.1849], ["Mg", 0.2551, 0.5724, 0.6262], ["O", 0.7623, 0.796, 0.895], ["B", 0.7088, 0.1282, 0.3835], ["B", 0.2765, 0.2059, 0.4344], ["Mg", 0.2501, 0.0992, 0.2198], ["O", 0.7296, 0.8644, 0.4992], ["B", 0.5131, 0.0708, 0.8526], ["Mg", 0.1714, 0.326, 0.245], ["O", 0.2566, 0.6352, 0.1238], ["O", 0.7374, 0.1081, 0.0876], ["B", 0.8191, 0.9319, 0.155], ["O", 0.6402, 0.0401, 0.3768], ["O", 0.1672, 0.53, 0.7676], ["O", 0.308, 0.8232, 0.4147], ["O", 0.2943, 0.8419, 0.9392], ["O", 0.6073, 0.7611, 0.2553], ["O", 0.4866, 0.3317, 0.9168], ["O", 0.8028, 0.4579, 0.3384], ["O", 0.4896, 0.8841, 0.4066], ["Mg", 0.1555, 0.7615, 0.9358], ["O", 0.9144, 0.2007, 0.7441], ["B", 0.1295, 0.8959, 0.1256], ["B", 0.0151, 0.8327, 0.7473], ["B", 0.631, 0.1441, 0.0861], ["B", 0.3486, 0.1277, 0.9806], ["O", 0.7267, 0.6995, 0.6076], ["B", 0.9792, 0.1345, 0.6726], ["O", 0.9194, 0.2557, 0.4316], ["O", 0.6682, 0.8738, 0.6771], ["O", 0.1995, 0.0094, 0.5944], ["B", 0.2289, 0.5172, 0.8607], ["B", 0.2988, 0.0579, 0.5815], ["O", 0.4004, 0.57, 0.011], ["B", 0.4317, 0.4827, 0.6766], ["O", 0.1145, 0.4695, 0.5983], ["O", 0.5877, 0.0034, 0.8886], ["O", 0.7073, 0.2142, 0.3198], ["B", 0.6848, 0.7901, 0.1825], ["O", 0.1101, 0.7967, 0.4289], ["O", 0.2578, 0.4634, 0.2127], ["O", 0.7539, 0.8685, 0.2245], ["B", 0.4832, 0.0891, 0.6535], ["B", 0.8264, 0.1225, 0.1546], ["O", 0.6057, 0.2326, 0.0256], ["O", 0.1749, 0.2152, 0.1278], ["B", 0.4494, 0.087, 0.1672], ["O", 0.4126, 0.095, 0.8986], ["O", 0.2237, 0.6074, 0.9353], ["Mg", 0.7081, 0.9455, 0.8067], ["O", 0.4413, 0.7053, 0.3396], ["O", 0.2555, 0.1878, 0.9494], ["O", 0.0595, 0.8967, 0.6645], ["Mg", 0.5436, 0.6566, 0.0392], ["O", 0.8994, 0.84, 0.7672], ["B", 0.6899, 0.5067, 0.9379], ["Mg", 0.9931, 0.3242, 0.8343], ["O", 0.5176, 0.6011, 0.1928], ["Mg", 0.6979, 0.0147, 0.5734], ["O", 0.7383, 0.2433, 0.8109], ["B", 0.5159, 0.3067, 0.0217], ["O", 0.3375, 0.272, 0.6726], ["O", 0.0804, 0.2703, 0.9669], ["O", 0.7849, 0.1164, 0.4757], ["O", 0.6918, 0.7566, 0.0751], ["B", 0.8864, 0.1718, 0.4881], ["O", 0.2884, 0.43, 0.8837], ["B", 0.7465, 0.6274, 0.5282]]}, "structure_after_r2scan": {"lattice_angstrom": [[11.685, -0.179, -0.258], [-0.179, 12.017, 0.208], [-0.258, 0.208, 11.921]], "sites_fractional": [["B", 0.2216, 0.8137, 0.4584], ["O", 0.1115, 0.3444, 0.7093], ["O", 0.355, 0.106, 0.1014], ["B", 0.1256, 0.4487, 0.6689], ["O", 0.9984, 0.1796, 0.5527], ["O", 0.3607, 0.436, 0.5968], ["O", 0.0283, 0.7697, 0.8705], ["O", 0.0594, 0.8025, 0.1314], ["B", 0.997, 0.4997, 0.1877], ["B", 0.7657, 0.7607, 0.0162], ["O", 0.2013, 0.716, 0.5255], ["O", 0.4014, 0.5872, 0.7087], ["O", 0.5125, 0.1189, 0.778], ["O", 0.8189, 0.5588, 0.4358], ["B", 0.0946, 0.9938, 0.6866], ["O", 0.9412, 0.5165, 0.8885], ["O", 0.3752, 0.0235, 0.6634], ["B", 0.7804, 0.3006, 0.8941], ["Mg", 0.9554, 0.537, 0.552], ["O", 0.8838, 0.2986, 0.9425], ["O", 0.5973, 0.521, 0.9773], ["O", 0.7756, 0.0718, 0.698], ["B", 0.819, 0.7265, 0.8238], ["B", 0.8325, 0.5704, 0.3183], ["Mg", 0.4205, 0.4663, 0.2043], ["B", 0.4246, 0.8484, 0.392], ["B", 0.8953, 0.5431, 0.781], ["B", 0.2804, 0.5748, 0.0337], ["O", 0.6992, 0.3808, 0.8994], ["O", 0.8924, 0.1959, 0.1695], ["B", 0.5192, 0.71, 0.2799], ["O", 0.4859, 0.3375, 0.15], ["B", 0.0802, 0.7426, 0.4898], ["O", 0.7775, 0.6755, 0.3046], ["Mg", 0.6498, 0.9612, 0.3113], ["O", 0.262, 0.303, 0.4894], ["B", 0.8071, 0.1663, 0.7453], ["O", 0.5411, 0.1093, 0.582], ["O", 0.9858, 0.6911, 0.5128], ["B", 0.3209, 0.3251, 0.5924], ["Mg", 0.0022, 0.2668, 0.0681], ["O", 0.0853, 0.5501, 0.2611], ["B", 0.9057, 0.5251, 0.9977], ["B", 0.7171, 0.8465, 0.521], ["Mg", 0.473, 0.0864, 0.4293], ["Mg", 0.2381, 0.2754, 0.8032], ["Mg", 0.8688, 0.3284, 0.2619], ["O", 0.1748, 0.2006, 0.3488], ["O", 0.9155, 0.4714, 0.7015], ["O", 0.0657, 0.0969, 0.7256], ["O", 0.3841, 0.116, 0.2904], ["B", 0.1928, 0.5407, 0.2187], ["B", 0.1697, 0.1951, 0.9873], ["O", 0.294, 0.1065, 0.4947], ["O", 0.5011, 0.4181, 0.7551], ["O", 0.54, 0.0598, 0.1848], ["O", 0.835, 0.8525, 0.0267], ["Mg", 0.5605, 0.2778, 0.8113], ["O", 0.0148, 0.383, 0.1839], ["O", 0.7956, 0.5047, 0.0257], ["O", 0.9869, 0.5546, 0.0766], ["B", 0.3679, 0.8032, 0.0083], ["Mg", 0.4503, 0.4509, 0.9132], ["O", 0.9062, 0.0033, 0.1341], ["O", 0.4708, 0.7766, 0.0259], ["O", 0.8392, 0.6396, 0.7584], ["O", 0.1836, 0.9523, 0.2203], ["Mg", 0.2655, 0.5861, 0.6065], ["O", 0.7534, 0.7096, 0.9156], ["B", 0.7188, 0.2068, 0.3855], ["B", 0.2388, 0.1996, 0.4446], ["Mg", 0.2189, 0.1088, 0.2261], ["O", 0.7493, 0.9233, 0.4432], ["B", 0.5177, 0.031, 0.8639], ["Mg", 0.1241, 0.3604, 0.3397], ["O", 0.2176, 0.6077, 0.1227], ["O", 0.7305, 0.0703, 0.179], ["B", 0.8475, 0.9035, 0.128], ["O", 0.6396, 0.12, 0.3912], ["O", 0.1647, 0.5354, 0.7454], ["O", 0.3203, 0.8667, 0.4392], ["O", 0.2626, 0.8194, 0.9955], ["O", 0.6117, 0.786, 0.2622], ["O", 0.4851, 0.2932, 0.9548], ["O", 0.8807, 0.5064, 0.2498], ["O", 0.5031, 0.9304, 0.3923], ["Mg", 0.1171, 0.7242, 0.0021], ["O", 0.9121, 0.2197, 0.7254], ["B", 0.1204, 0.8783, 0.1766], ["B", 0.9795, 0.8363, 0.7949], ["B", 0.6314, 0.1235, 0.1457], ["B", 0.3555, 0.098, 0.987], ["O", 0.7297, 0.7288, 0.5013], ["B", 0.9945, 0.166, 0.6642], ["O", 0.9636, 0.3144, 0.4057], ["O", 0.673, 0.8771, 0.6164], ["O", 0.1827, 0.9874, 0.6173], ["B", 0.227, 0.514, 0.8456], ["B", 0.2829, 0.0436, 0.5939], ["O", 0.3869, 0.5382, 0.0448], ["B", 0.4294, 0.4823, 0.6911], ["O", 0.1153, 0.4891, 0.562], ["O", 0.5982, 0.9581, 0.865], ["O", 0.7215, 0.2947, 0.3177], ["B", 0.7178, 0.7642, 0.2142], ["O", 0.1103, 0.8377, 0.4241], ["O", 0.2624, 0.4619, 0.2624], ["O", 0.7902, 0.8604, 0.2178], ["B", 0.4763, 0.0874, 0.6692], ["B", 0.8465, 0.095, 0.1615], ["O", 0.6236, 0.2152, 0.0802], ["O", 0.1398, 0.1728, 0.0926], ["B", 0.4296, 0.0958, 0.1941], ["O", 0.4341, 0.0354, 0.9423], ["O", 0.2185, 0.5906, 0.9315], ["Mg", 0.7133, 0.9301, 0.7615], ["O", 0.434, 0.7445, 0.3455], ["O", 0.2638, 0.1505, 0.9305], ["O", 0.0291, 0.9033, 0.7138], ["Mg", 0.545, 0.6387, 0.0675], ["O", 0.8539, 0.8331, 0.7887], ["B", 0.6962, 0.4726, 0.9676], ["Mg", 0.9898, 0.3451, 0.8178], ["O", 0.5149, 0.6101, 0.2312], ["Mg", 0.7032, 0.0505, 0.5423], ["O", 0.7375, 0.2225, 0.8158], ["B", 0.5257, 0.2859, 0.064], ["O", 0.3315, 0.2506, 0.6763], ["O", 0.1078, 0.2687, 0.9222], ["O", 0.8126, 0.186, 0.4702], ["O", 0.7069, 0.7142, 0.1052], ["B", 0.9242, 0.2315, 0.4736], ["O", 0.2874, 0.4228, 0.8642], ["B", 0.7725, 0.6682, 0.4274]]}, "run_times": ["r²SCAN and HSE06 on the channel's crystal in our DFT code (4 atoms): 11 s on 16 vCPUs (Intel Xeon).", "melt, quench and vibrations of the glass with PET-MAD, 6 runs (134 atoms): 1,588 to 3,494 s each on 4 vCPUs (AMD EPYC, Intel Xeon).", "r²SCAN relaxation of the glass in our DFT code, 6 runs (134 atoms): 339 to 1,558 s each on 16 vCPUs (AMD EPYC, Intel Xeon).", "levels of the glass in our DFT code, once with HSE06 and twice with dielectric-dependent PBE0, 6 runs (134 atoms): 281 to 859 s each on 16 vCPUs (AMD EPYC, Intel Xeon).", "melt and quench of the insulator on the channel with PET-MAD, 10 runs (318 atoms): 852 to 3,114 s each on 16 vCPUs (AMD EPYC, Intel Xeon).", "r²SCAN relaxation of the stack in our DFT code, 10 runs (408 atoms): 630 to 1,819 s each on 16 vCPUs (AMD EPYC, Intel Xeon)."]}